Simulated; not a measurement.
{"subject": "a clean grain boundary", "material": "Ag (fcc)", "boundary": "Σ3 (771)/(113)[1-10] asymmetric tilt boundary", "method": "Plane-wave PAW DFT in our DFT code, at 0 K, without vibrations or spin–orbit coupling. The cell is a periodic bicrystal of 66 atoms, with two equivalent boundaries about 14 Å apart. r²SCAN relaxed its atoms (to 0.01 eV/Å, from a shaken start in place of the program's test for saddles) and its third vector, with the other two held at r²SCAN's bulk lattice. The boundary's energy is the bicrystal's excess over the perfect crystal, on the same k-points in the plane. The work of separation is the energy to part one boundary into two faces in the same repeat, so it has no plastic work and no larger reconstruction. The faces are as the cut leaves them, and may keep part of the boundary. r²SCAN relaxed the faces on a coarser mesh, and their energy is on the bicrystal's. The values in PBEsol and RPBE are single points on r²SCAN's structures, scaled evenly to each method's own bulk volume. The bicrystal's mesh has 88 k-points, a Gaussian smearing of 0.15 eV is extrapolated to none, and the smooth cutoff's middle is 450 eV in r²SCAN, 450 eV in PBEsol and 450 eV in RPBE. The search for lower electronic states was on for these energies.", "search": "Potentials only proposed the structures. 918 trials, many with annealing, varied the grains' slide and the boundary's number of atoms, in repeats of up to 2 coincidence cells. Most ran on the learned potential NEP89, and the learned potential PET-MAD ranked the best. The first two searches, which were independent, ended on the same energy. r²SCAN relaxed 4 candidates, and this is the lowest that ended soundly, or the simplest within 0.003 J/m² plus 0.7% of it. The cut is the weakest that the potential found among 45 flat and wavy ones, with the two weakest compared in r²SCAN.", "lab_check": "This sort missed its lab check, of clean boundaries in metals. The median of three of our higher-energy boundaries stood for a polycrystal. The energies were measured hot, and ours are at 0 K. Works of separation are unchecked.", "our_tests": "These are of samples from all our crystals. Of 62 boundaries searched again, about three times as long and from other seeds, 4 fell by 3 to 5% in energy and no other by over 1%. In 30, grains 1.7 times as thick changed the energy by 1.3% on average (at most 6.5%), and the excess volume by 0.03 Å (10% of its mean). Relaxing 13 again, with no symmetry and the program's own tolerances and test for saddles, left 12 within 0.5%, while one grain of the other transformed. On six, VASP's r²SCAN was within 3% of our DFT code's in the work of separation, and in the energy within 4%, or 0.003 J/m² for a twin of 0.02.", "doubts": ["Some of these results are doubtful; see the notes after them."], "geometry": {"disorientation_deg": 60.0, "lower_grain's_directions": {"x": "[1-10]", "y": "[1 1 -14]"}, "r²SCAN_lattice_constants_A": [4.105, 4.105, 4.105], "in_series": ["the misorientation of the (111) twin, on other planes through [1-10], at 29.5° (the plane's inclination to (111))"]}, "boundary_energy_J_m2": {"r²SCAN": 0.242, "PBEsol": 0.288, "RPBE": 0.193}, "work_of_separation_J_m2": {"r²SCAN": 1.89, "PBEsol": 2.08, "RPBE": 1.13}, "agreement": "The methods agree on the sign of the boundary's energy, and span 39% of r²SCAN's value. The methods agree on the sign of the work of separation, and span 50% of r²SCAN's value.", "r²SCAN_plain_faces": {"about": "r²SCAN relaxed the perfect crystal's slab, 14 Å thick or more and in its smallest repeat, at the flat cut on this plane that the potential found weakest. Where the grains' planes differ, it's the mean of their two slabs. The work to those faces is the work of that cleaving less the boundary's energy.", "work_of_cleaving_the_perfect_crystal_J_m2": 2.15, "work_of_separation_to_those_faces_J_m2": 1.91}, "r²SCAN_form": {"about": "A bond joins atoms within 3.5 Å. An atom is disturbed if its nearest shells, of twelve or more atoms, lie, as a root mean square, over a tenth of the shortest bond from their places in either grain. A hole's radius is the distance from its middle to the nearest nucleus. Counts are for one boundary.", "excess_volume_A3_per_A2": 0.14, "repeat_in_coincidence_cells": 1, "repeat's_area_A2": 41.9, "the_boundary's_plane_is": "no mirror or glide plane", "disturbed_atoms_per_nm2": 23.9, "net_bonds_missing_per_nm2": 2.4, "bonds_cut_in_separation_per_nm2": 45.3, "shortest_distances_A": {"bicrystal": {"Ag–Ag": 2.79}, "bulk": {"Ag–Ag": 2.9}}, "roomiest_hole's_radius_A": {"bicrystal": 2.18, "bulk": 2.05}}, "r²SCAN_sites": {"about": "The 12 most disturbed of the boundary's unlike sites, and then the bulk's.", "columns": ["element", "height_over_the_boundary_A", "in_each_repeat", "bonds", "shortest_bond_A", "mean_bond_A", "voronoi_volume_A3", "bader_charge_e"], "rows": [["Ag", 1.15, 1, 12, 2.82, 2.89, 17.0, -0.01], ["Ag", 0.97, 1, 11, 2.79, 2.9, 18.0, 0.0], ["Ag", -0.11, 1, 12, 2.81, 2.9, 17.1, -0.01], ["Ag", -0.38, 1, 11, 2.79, 2.89, 17.8, 0.0], ["Ag", 2.43, 1, 11, 2.81, 2.86, 17.3, -0.01], ["Ag", -1.34, 1, 12, 2.81, 2.91, 17.0, -0.01], ["Ag", -1.63, 1, 13, 2.9, 3.03, 18.9, 0.01], ["Ag", -0.43, 1, 13, 2.8, 3.03, 18.7, 0.01], ["Ag", -2.51, 1, 11, 2.81, 2.85, 17.0, -0.02], ["Ag", 0.89, 1, 12, 2.83, 2.96, 18.1, 0.01], ["Ag", -3.53, 1, 12, 2.83, 2.93, 17.7, -0.01], ["Ag", -3.18, 1, 12, 2.79, 2.95, 18.0, 0.01], ["Ag", "bulk", null, 12, 2.9, 2.9, 17.3, 0.0]]}, "r²SCAN_structure": {"about": "The relaxed bicrystal, in Cartesian Å. One boundary lies at z = 13.75, and the other at about 1.", "cell": [[2.903, 0.0, 0.0], [1.451, 14.441, 0.0], [-1.369, -4.502, 27.503]], "atoms": ["Ag 0.70 0.60 0.75", "Ag 2.15 10.87 1.03", "Ag 2.15 6.02 1.08", "Ag 2.15 2.67 1.98", "Ag 3.61 8.62 2.28", "Ag 3.61 12.99 2.33", "Ag 0.70 4.77 3.16", "Ag 0.71 0.71 3.60", "Ag 2.16 10.89 3.82", "Ag 2.16 6.98 4.17", "Ag 2.17 2.89 4.84", "Ag 3.62 13.15 5.14", "Ag 3.62 9.06 5.47", "Ag 0.72 5.11 5.99", "Ag 0.72 0.96 6.42", "Ag 2.17 11.23 6.72", "Ag 2.18 7.22 7.20", "Ag 2.18 3.21 7.68", "Ag 2.18 -0.96 7.98", "Ag 0.73 9.34 8.41", "Ag 0.74 5.38 8.93", "Ag 0.73 1.29 9.26", "Ag 2.19 11.55 9.56", "Ag 2.19 7.46 10.22", "Ag 2.19 3.55 10.58", "Ag 2.19 -0.71 10.80", "Ag 0.75 9.67 11.24", "Ag 0.75 1.45 12.06", "Ag 0.75 5.82 12.12", "Ag 2.20 11.77 12.41", "Ag 2.20 8.42 13.32", "Ag 2.20 3.57 13.37", "Ag 2.21 -0.60 13.65", "Ag 0.76 10.79 14.64", "Ag 2.21 6.00 14.72", "Ag 0.76 1.48 14.90", "Ag 0.76 8.23 15.88", "Ag 0.76 -1.40 15.97", "Ag 2.22 3.53 16.18", "Ag 2.21 10.43 17.15", "Ag 0.76 5.70 17.26", "Ag 2.21 0.80 17.29", "Ag 2.22 7.87 18.42", "Ag -0.69 -1.83 18.45", "Ag 0.77 2.99 18.58", "Ag 0.77 10.03 19.66", "Ag 2.22 5.20 19.72", "Ag 0.76 0.35 19.75", "Ag 0.77 7.40 20.88", "Ag 0.77 -2.25 20.95", "Ag 2.22 2.53 21.02", "Ag 2.22 9.59 22.15", "Ag 0.77 4.74 22.18", "Ag -0.68 -0.09 22.24", "Ag 2.22 6.95 23.32", "Ag -0.68 -2.68 23.45", "Ag 0.77 2.07 23.48", "Ag 0.77 9.14 24.62", "Ag 2.22 4.24 24.64", "Ag 0.77 -0.49 24.75", "Ag 0.77 6.41 25.72", "Ag 0.77 -3.10 25.93", "Ag -0.68 1.70 26.02", "Ag 2.22 8.46 27.00", "Ag 0.77 3.94 27.18", "Ag -0.67 -0.85 27.26"]}, "notes_on_the_results": {"doubts": ["So small an energy is sensitive to the k-points. "]}, "run_times": ["search for the boundary's low forms, on the learned potential NEP89 (in LAMMPS) and the learned potential PET-MAD, 2 runs: 316 to 410 s each on 16 vCPUs (AMD EPYC).", "r²SCAN relaxation of the bulk, in our DFT code (1 atoms): 17 s on 16 vCPUs (AMD EPYC).", "r²SCAN relaxation of one form of the boundary, with single points of it and of the perfect crystal, in our DFT code, 4 runs (66 to 71 atoms): 339 to 653 s each on 16 vCPUs (AMD EPYC, Intel Xeon, Intel Xeon 6975P-C).", "r²SCAN single points of the bicrystal and the perfect crystal, in our DFT code (33 atoms): 2,537 s on 16 vCPUs (AMD EPYC).", "search for the weakest cut, on the learned potential PET-MAD (66 atoms): 54 s on 16 vCPUs (AMD EPYC).", "r²SCAN relaxation and single point of the cleaved cell, in our DFT code, 3 runs (34 to 66 atoms): 411 to 2,143 s each on 16 vCPUs (Intel Xeon).", "PBEsol relaxation of the bulk, in our DFT code (1 atoms): 20 s on 16 vCPUs (AMD EPYC).", "PBEsol single points of the bicrystal and the perfect crystal, in our DFT code (33 atoms): 1,052 s on 16 vCPUs (Intel Xeon 6975P-C).", "PBEsol single point of the cleaved cell, in our DFT code (66 atoms): 484 s on 16 vCPUs (AMD EPYC 9R45).", "RPBE relaxation of the bulk, in our DFT code (1 atoms): 13 s on 16 vCPUs (AMD EPYC).", "RPBE single points of the bicrystal and the perfect crystal, in our DFT code (33 atoms): 1,880 s on 16 vCPUs (Intel Xeon).", "RPBE single point of the cleaved cell, in our DFT code (66 atoms): 1,178 s on 16 vCPUs (AMD EPYC 9755).", "search for the perfect crystal's weakest flat cut, on the learned potential PET-MAD (34 atoms): 25 s on 8 vCPUs (AMD EPYC).", "r²SCAN relaxation and single point of the cleaved cell, in our DFT code (12 atoms): 321 s on 8 vCPUs (Intel Xeon)."]}